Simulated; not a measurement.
{"formula": "LaHBr2", "space_group": "P6_3/mmc", "property": "electric field gradients and quadrupole couplings", "method": {"name": "r²SCAN+rVV10", "program": "dft", "known_error": "In our tests on 74 crystals, 83 quadrupole couplings of various elements lay typically 10% from the measured ones, and within 25% four times in five, though small ones can be far off."}, "notes": ["The gradients are for atoms at rest. Vzz is the tensor's principal value of largest size. A coupling is the size of eQVzz/h, for the isotope's tabulated quadrupole moment Q (Stone, IAEA, INDC(NDS)-0833, 2021).", "Our tests had no ²H.", "The remaining notes are on the crystal's structure and ground state.", "The gap of a halide in r²SCAN+rVV10 is typically 25 to 35% too narrow, by our tests."], "values": {"sites": {"La": {"Vzz_1e21_V_per_m2": 8.81, "asymmetry": 0.0, "isotope": "139La", "quadrupole_coupling_size_MHz": 43.9, "highest_NQR_line_MHz": 9.4}, "H": {"Vzz_1e21_V_per_m2": -0.39, "asymmetry": 0.0, "isotope": "2H", "quadrupole_coupling_size_MHz": 0.027, "highest_NQR_line_MHz": 0.02}, "Br": {"Vzz_1e21_V_per_m2": 1.9, "asymmetry": 0.0, "Vzz_axis": "along c", "isotope": "79Br", "quadrupole_coupling_size_MHz": 14.2, "highest_NQR_line_MHz": 7.08}}}, "structure": {"cell": {"a": 4.096, "c": 13.96}, "sites": [["La", "2b", 0, 0, 0.25], ["H", "2c", "1/3", "2/3", 0.25], ["Br", "4f", "1/3", "2/3", 0.6103]], "relaxed_in": "r²SCAN+rVV10", "starting_structure": "a calculated one from the Materials Project"}, "ground_state": {"method": "r²SCAN+rVV10", "program": "dft", "energy_above_hull_meV_per_atom": 0, "magnetic_order": "none"}, "notes_on_the_results": {"notes": ["By Löwdin's projections, Br's p orbital along the axis of Vzz holds 1.77 electrons, and the two across it 1.78 each on average. These counts move charge from anions to cations, so they compare only between sites with like neighbours, and to about 0.03 electron. In our tests an imbalance of under 0.2 electron followed the gradient poorly."]}, "run_times": {"this_property": ["r²SCAN+rVV10 single point with electric field gradients (8 atoms, 243 k-points): 16 s on 4 vCPUs (Intel Xeon).", "r²SCAN+rVV10 single point (8 atoms, 243 k-points): 8 s on 4 vCPUs (AMD EPYC).", "Together these used 96 vCPU-seconds."]}}